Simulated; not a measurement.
{"film": "amorphous Ga–Zn oxide (Ga:Zn = 1:2)", "defect": "one added H", "method": "Plane-wave PAW DFT in VASP 6.6.1, with the potentials In_d, Ga_d_GW, Zn, O and H, at 450 eV, in a periodic amorphous cell of about 72 metal atoms, made self-consistent at the one k-point (¼, ¼, ¼). Each run begins with a rough one in PBEsol, which in a charged cell gives a BRMIX warning, as it starts from neutral atoms. Every run is a single point at a structure that r²SCAN relaxed in our DFT code, in a cell that a learned potential had quenched. A defect's structure is a minimum from a search about one site. It needn't be the lowest there, nor its charge the stable one. The cell has one defect for about 100 O, and a uniform background cancels any charge. Its O are matched to the perfect film's by the least movement, which also names any vacant site, and a distance from the defect is from the nearest of that site and its H. r²SCAN and LAK are meta-GGAs, and HSE06 is a screened hybrid. A quadrupole coupling, as NMR sees it, is C_Q = eQV_zz/h, where V_zz is the largest principal value in size of the electric field gradient at the nucleus, with the atoms at rest and no spin. η is that tensor's asymmetry, from 0 to 1, and near 1 the sign of C_Q means little. Q is 2.85783 for ²H, −25.58 for ¹⁷O, 772 for ¹¹⁵In, 107 for ⁷¹Ga and 122 for ⁶⁷Zn, in mb (Pyykkö, Mol. Phys. 116, 1328, 2018), the last good to 8%. The cores are frozen, so their polarisation is left out. The atoms described are any H, any hydroxyl's O, the nearest metal to any H on metal and, where electrons are trapped, the nearby metal or pair of metals whose spheres gain most s electrons in r²SCAN. Beside an H, those must also match the metals that hold the electrons in our DFT code. If that leaves no O or no metal, the most changed one is added, which is that within 4 Å whose 1s level the defect moves most, up or down. In, Ga and Zn count as bonded to O within 2.65, 2.35 and 2.5 Å, and to H within 2.45, 2.2 and 2.25, and H to O within 1.3.", "film's_making": "The film is modelled by 7 cubic, periodic and stoichiometric cells of 156 atoms, with no surface and no hydrogen of their own. A learned potential cooled each from a melt, at 30 K/ps from 1,900 to 700 K, at no pressure. Most compositions were cooled more slowly, but those like this one then tend to crystallise. 1 more of this film's cells was dropped for beginning to crystallise. r²SCAN relaxed the cells to zero pressure, though a cube keeps a shear stress of about 1 GPa, and aged them: it put a vacancy (neutral, and +2) or a proton at each O, or a hydride beside each metal atom, relaxed, undid that and relaxed again, and kept any form that was over 0.04 eV lower with no O–O or metal–metal bond. A wider search can still find lower ones. A sputtered or ALD film isn't made so, and its structure may differ.", "known_errors": "Against PySCF's r²SCAN with all electrons in 11 small molecules, the gradients at In, Ga and Zn were on average 10 to 12% too small with the usual potentials, and 2 to 4% with semicore ones, which free the next s and p shells. With either they were about 4% too small at O, and 3% too large at H. In four cells of amorphous InGaZnO₄, semicore potentials raised In's by 10%, Ga's by 9% and Zn's by 4%. No value here is corrected for that. In five defects' cells with the usual potentials, a cutoff of 600 eV or four k-points moved an element's in r²SCAN by under 1% on average. No larger cell was tried, and no second code has repeated a film.", "lab_check": "Against seven measured couplings of Zn, Ga and O in crystalline oxides and hydroxides, r²SCAN's median miss was 20%, which misses our bar of 15%, LAK's 20% and HSE06's 18%. r²SCAN's were 20 to 26% too small at three Ga, 43% at the one Zn, and up to 17% too large at three O. With semicore potentials, which we tried afterwards, its median miss was 18%. We found none at In or H, or in a film.", "series": "Quadrupole couplings: added H atoms in amorphous Ga–Zn oxide (Ga:Zn = 1:2)", "cell": {"name": "cell 6, site 73", "atoms_with_no_defect": "Ga24 Zn48 O84", "side_Å": 12.54, "film's_density_g/cm³": 5.14}, "charge": "−1", "hydrogen_is": "H on metal", "atoms_within_4_Å_of_the_defect_or_described_below,_by_their_numbers_in_this_cell,_xyz_in_Å": "H 156: 0.00 0.00 0.00; Ga 9: 0.83 -0.84 -1.03; O 127: -0.25 -1.17 -2.53; O 88: 1.24 -2.51 -0.23; O 73: -0.06 2.21 1.81; Zn 44: -2.61 1.18 -0.11; O 130: 2.34 -0.08 -1.70; O 87: -2.90 -0.58 -0.82; O 96: -1.56 2.40 -1.15; Zn 46: 1.78 2.21 1.24; Ga 0: -2.03 -0.86 -2.37; Zn 50: -0.58 3.33 0.23; O 106: -2.77 1.01 1.78; O 78: 3.16 0.78 1.16; Ga 17: -1.34 1.44 2.84; Ga 12: -0.03 -3.60 0.51; O 74: -1.80 -3.25 0.21; O 100: 1.31 3.61 -0.12; Zn 70: 3.84 -0.07 -0.53; Ga 4: -1.13 2.30 -2.92", "about_this_form": ["This form came from a search for H on metal, which usually isn't the lowest at this charge: in r²SCAN a hydroxyl beside a metal–metal bond is often lower."], "nuclei": [{"nucleus": "²H of atom 156", "is": "an H on metal", "neighbours_(and_how_many_O_each_metal_has)": "Ga at 1.57 Å (3 O); nearest O at 2.80 and 2.81 Å", "C_Q_MHz": {"r²SCAN": 0.073, "LAK": 0.076, "HSE06": 0.073}, "η": {"r²SCAN": 0.03, "LAK": 0.03, "HSE06": 0.03}}, {"nucleus": "¹⁷O of atom 88", "is": "the most changed O within 4 Å", "neighbours_(and_how_many_O_each_metal_has)": "Ga at 1.83 Å (4 O), Ga at 1.89 Å (3 O), Zn at 1.98 Å (4 O)", "from_the_defect_Å": 2.81, "in_the_perfect_film": "Ga at 1.83 Å (4 O), Ga at 1.87 Å (4 O), Zn at 2.03 Å (4 O)", "moved_from_there_Å": 0.15, "in_the_perfect_film_in_r²SCAN": {"C_Q_MHz": 5.97, "η": 0.86}, "C_Q_MHz": {"r²SCAN": 5.91, "LAK": 5.49, "HSE06": 6.1}, "η": {"r²SCAN": 0.53, "LAK": 0.55, "HSE06": 0.53}}, {"nucleus": "⁷¹Ga of atom 9", "is": "the nearest metal to an H on metal", "neighbours": "O at 1.82, 1.88 and 1.89 Å; H at 1.57 Å; nearest metal Zn at 3.15 Å", "from_the_defect_Å": 1.57, "in_the_perfect_film": "O at 1.79, 1.82, 1.83 and 1.99 Å; nearest metal Zn at 2.94 Å", "moved_from_there_Å": 1.14, "in_the_perfect_film_in_r²SCAN": {"C_Q_MHz": 28.3, "η": 0.45}, "C_Q_MHz": {"r²SCAN": -21.5, "LAK": -21.1, "HSE06": -22.2}, "η": {"r²SCAN": 0.42, "LAK": 0.43, "HSE06": 0.42}}], "other_atoms_within_4_Å": {"columns": "the atom (and its neighbours), its distance from the defect in Å, C_Q in MHz in the perfect film in r²SCAN, the same here in r²SCAN, LAK and HSE06, and η here in r²SCAN", "rows": ["O 127 (Ga2Zn) 2.80 5.24 4.77 4.44 4.96 0.20", "O 73 (GaZn2) 2.86 4.33 4.38 4.06 4.53 0.81", "Zn 44 (4 O) 2.86 19.8 22.6 23.0 23.4 0.51", "O 130 (GaZn2) 2.90 4.87 5.41 5.01 5.62 0.31", "O 87 (GaZn2) 3.07 4.62 4.31 3.99 4.46 0.54", "O 96 (GaZn2) 3.08 4.71 4.69 4.36 4.86 0.92", "Zn 46 (4 O) 3.09 -19.3 -20.1 -20.4 -21.1 0.84", "Ga 0 (4 O) 3.24 -18.2 -17.8 -17.9 -18.6 0.88", "Zn 50 (4 O) 3.38 11.0 12.4 12.7 12.5 0.33", "O 106 (GaZn2) 3.44 4.45 4.69 4.24 4.89 0.43", "O 78 (Zn4) 3.45 -1.52 -1.46 -1.40 -1.49 0.69", "Ga 17 (4 O) 3.46 -11.8 13.8 13.8 14.5 0.86", "Ga 12 (4 O) 3.64 14.8 15.3 15.5 16.2 0.98", "O 74 (GaZn2) 3.72 4.99 5.09 4.80 5.26 0.92", "O 100 (GaZn2) 3.84 3.95 4.28 3.95 4.47 0.65", "Zn 70 (4 O) 3.88 18.3 17.6 17.9 17.8 0.80", "Ga 4 (4 O) 3.89 21.6 21.1 21.0 21.8 0.80"]}, "run_times": ["r²SCAN ground state, with core levels and field gradients, in VASP, 2 runs (156 to 157 atoms): 312 to 522 s each on 16 vCPUs (AMD EPYC).", "LAK ground state, with core levels and field gradients, in VASP (157 atoms): 484 s on 16 vCPUs (Intel Xeon).", "HSE06 ground state, with core levels and field gradients, in VASP (157 atoms): 3,282 s on 16 vCPUs (AMD EPYC)."]}